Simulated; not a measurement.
{"formula": "Ca2OBrF", "space_group": "C2/m", "property": "effective masses", "method": {"name": "r²SCAN without spin–orbit coupling or phonons, as the bare bands' conductivity masses, averaged over each edge's carriers at 300 K", "program": "The DFT code and BoltzTraP2 26.3.1", "known_error": "We have no test on bands as narrow as its holes', whose masses depend strongly on the functional, and whose real carriers often hop as small polarons, while in our tests the electrons' masses of 12 semiconductors were 8% off HSE06's."}, "notes": ["A carrier's mass is the harmonic mean over directions.", "The distance to the next band is the least at one k-point, among the states within 0.1 eV of the edge.", "Coordinates of k are in the reciprocal axes of the conventional cell.", "The remaining notes are on the crystal's structure and ground state.", "The gap in r²SCAN is typically 20 to 30% too narrow, by our tests."], "structure": {"cell": {"a": 13.013, "b": 3.936, "c": 9.512, "beta": 126.49}, "sites": [["Ca", "4i", 0.0585, 0, 0.3001], ["Ca", "4i", 0.3221, 0, 0.9426], ["O", "4i", 0.137, 0, 0.9175], ["Br", "4i", 0.3283, 0, 0.3953], ["F", "4i", 0.4357, 0, 0.8172]], "relaxed_in": "r²SCAN", "starting_structure": "a calculated one from the Alexandria database"}, "values": {"electron_mass_mₑ": 0.46, "electron_masses_by_direction_mₑ": {"at 8° from a": 0.44, "along b": 0.45, "at 8° from the normal to the ab plane": 0.51}, "electron_density_of_states_mass_mₑ": 0.45, "effective_density_of_conduction_states_at_300_K_per_cm3": 7.7e+18, "conduction_bottom_at": "Γ", "distance_to_the_next_conduction_band_eV": 1.56, "hole_mass_mₑ": 8.9, "hole_masses_by_direction_mₑ": {"along b": 4.7, "at 10° from a": 9.5, "at 10° from the normal to the ab plane": 46}, "hole_density_of_states_mass_mₑ": 15, "effective_density_of_valence_states_at_300_K_per_cm3": 1.5e+21, "valence_top_at": "near k = (1, 0.38, 0)", "distance_to_the_next_valence_band_eV": 0.0}, "ground_state": {"method": "r²SCAN", "program": "dft", "energy_above_hull_meV_per_atom": 60, "magnetic_order": "none"}, "run_times": {"this_property": ["r²SCAN single point with band energies (10 atoms, 48 k-points, bands at 88 k-points): 15 s on 4 vCPUs (Intel Xeon).", "r²SCAN single point with band energies, 4 runs (10 atoms, 48 k-points): from 7 s (bands at 320 k-points) to 16 s (bands at 291 k-points) on 16 vCPUs, summing to 41 s.", "BoltzTraP2, band interpolation and Boltzmann transport (10 atoms, 5 bands, 606 irreducible k-points): 7 s on 4 vCPUs (AMD EPYC).", "Together these used 12 vCPU-minutes."]}}